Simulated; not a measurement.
{"formula": "Cr2SiO4", "space_group": "Fddd", "property": "the elastic constants, and the bulk, shear and Young's moduli", "method": {"name": "small strains, starting from the crystal as relaxed in PBEsol", "program": "our DFT code", "run_in": "PBEsol", "as_run": ["Our DFT code strained the relaxed crystal, in PBEsol."], "by_quantity": ["bulk modulus: PBEsol, Hill's mean"], "in_general": "The cell is strained slightly along each independent direction, its atoms are relaxed, and the elastic constants are read from the stresses, in the ground state's own method and magnetic order. The moduli are Hill's means for a dense polycrystal at 0 K. They say how a perfect crystal gives at first, and nothing of when it yields or breaks. Our DFT code, VASP or ABINIT gives the forces and stresses, and our own scripts fit the constants to them. Outside our DFT code they also relax the atoms, and they correct VASP's stress for its cutoff."}, "notes": ["Our DFT code strained the relaxed crystal, in PBEsol."], "caution": "Some of these results are doubtful; see the notes after them.", "values": {"bulk_modulus_in_GPa": 128, "shear_modulus_in_GPa": 68, "Young's_modulus_in_GPa": 174}, "structure": {"origin_choice": 2, "cell": {"a": 5.787, "b": 9.625, "c": 10.627}, "sites": [["Cr", "16f", 0.125, 0.5262, 0.125], ["Si", "8a", 0.125, 0.125, 0.125], ["O", "32h", 0.0499, 0.2703, 0.4508]], "relaxed_in": "PBEsol", "starting_structure": "a measured one from the Crystallography Open Database"}, "notes_on_the_results": {"notes": ["Elastic constants in GPa (atoms relaxed under strains of about 1%, x along a and y in the plane of a and b): C₁₁ = 362, C₁₂ = 55.2, C₁₃ = 160, C₂₂ = 106, C₂₃ = 99.7, C₃₃ = 332, C₄₄ = 74.8, C₅₅ = 78.6, C₆₆ = 57.0.", "A polycrystal, by Hill's mean: bulk modulus 128 GPa, shear modulus 68.4 GPa, Young's modulus 174 GPa, Poisson's ratio 0.27. The crystal is so anisotropic that the mean is only a rough guide, since Reuss's and Voigt's bounds put the bulk modulus between 98.0 and 159 GPa."]}, "run_times": {"this_calculation": ["Our DFT code, PBEsol relaxation in a fixed cell for the elastic constants, 7 runs (14 atoms, 5×5×5 k-mesh, spin-polarised): from 9 s (3 steps) to 43 s (5 steps) on 16 vCPUs, summing to 3.3 min."]}}